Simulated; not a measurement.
{"formula": "La7AsP5", "space_group": "Cmcm", "property": "Bader charges", "method": {"name": "r²SCAN+rVV10, with Bader's analysis of the density", "program": "our DFT code", "known_error": "In our tests on over 100 crystals, our DFT code's and VASP's mean charges of an element differed by 0.01 e in the median, and by about 0.3 e at most, in perchlorates, where our DFT code's match a calculation with all the electrons."}, "notes": ["Sites are numbered by element in the order of the structure's list, and are given only where an element's atoms differ by 0.05 e or more.", "A Bader charge is not an oxidation state: in a salt it's usually smaller, and in an alloy it also counts how the atoms share the space.", "Our own script averages the atoms' charges, and gives any maximum of the density on a bond between two like atoms of a non-metal or metalloid to those atoms.", "Electrons between the atoms, as in an electride, count as an atom's unless the density has a maximum there.", "The remaining notes are on the crystal's structure and ground state.", "r²SCAN+rVV10 can give a metal moments that are too large, or that the real one lacks, and can choose the wrong order."], "caution": "The crystal's structure or ground state is in some doubt; see the notes after the results.", "values": {"mean_charges_e": {"La": 1.54, "As": -1.81, "P": -1.79}, "charges_of_unlike_sites_e": {"La1": 1.41, "La2": 1.61, "La3": 1.43, "La4": 1.64}, "mean_basin_volumes_Å3": {"La": 24.6, "As": 39.6, "P": 32.3}}, "structure": {"cell": {"a": 4.254, "b": 14.042, "c": 25.018}, "sites": [["La", "4c", 0, 0.4566, 0.25], ["La", "8f", 0, 0.0879, 0.6055], ["La", "8f", 0, 0.1816, 0.1763], ["La", "8f", 0, 0.3628, 0.5353], ["As", "4c", 0, 0.7998, 0.25], ["P", "4a", 0, 0, 0], ["P", "8f", 0, 0.2734, 0.0746], ["P", "8f", 0, 0.4531, 0.6456]], "relaxed_in": "r²SCAN+rVV10", "starting_structure": "a calculated one from the Alexandria database"}, "ground_state": {"method": "r²SCAN+rVV10", "program": "our DFT code", "energy_above_hull_meV_per_atom": 0, "magnetic_order": "ferromagnetic", "kind_of_order_is_decided_in_this_method": false}, "notes_on_the_results": {"notes": ["The remaining notes are on the crystal's structure and ground state.", "The magnetic order is undecided, since a rougher run with opposed spins, which are slight within the atomic spheres, ended near or below parallel spins and wasn't followed up."]}, "run_times": {"this_property": ["Our DFT code, r²SCAN+rVV10 single point with Bader charges (26 atoms, 160 k-points, spin-polarised): 3.1 min on 16 vCPUs (AMD EPYC)."]}}